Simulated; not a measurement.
{"formula": "La2Au3Zn5", "space_group": "Ibam", "property": "Mössbauer parameters", "of": {"nucleus": "197Au"}, "method": {"name": "r²SCAN", "program": "dft", "known_error": "Those of linear gold(I) were 11 to 38% too small, and those of square-planar gold(III) up to 1.9 mm/s off, most of all where the measured one is near zero."}, "notes": ["Spin–orbit coupling is left out, which can move the gradients at and beside Au. In our tests it moved some heavy elements' by next to nothing, and Bi's in Bi₂Se₃ by over half.", "The line was fitted to shifts from −1.47 to +2.45 mm/s, so one outside that range may be further off."], "structure": {"cell": {"a": 10.589, "b": 12.695, "c": 6.042}, "sites": [["La", "8j", 0.2299, 0.1266, 0], ["Au", "4a", 0, 0, 0.25], ["Au", "8j", 0.1566, 0.388, 0], ["Zn", "4b", 0.5, 0, 0.25], ["Zn", "8g", 0, 0.2814, 0.25], ["Zn", "8j", 0.1045, 0.8534, 0]], "relaxed_in": "r²SCAN", "starting_structure": "a calculated one from the Alexandria database"}, "values": {"sites": {"Au1": {"isomer_shift_mm_per_s": null, "quadrupole_splitting_mm_per_s": 2.86, "Vzz_1e21_V_per_m2": 26.9, "asymmetry": 0.13, "Vzz_axis": "along a"}, "Au2": {"isomer_shift_mm_per_s": null, "quadrupole_splitting_mm_per_s": -1.13, "Vzz_1e21_V_per_m2": -9.92, "asymmetry": 0.69, "Vzz_axis": "towards a neighbouring Zn"}}}, "ground_state": {"method": "r²SCAN", "program": "dft", "energy_above_hull_meV_per_atom": 13, "magnetic_order": "none"}, "notes_on_the_results": {"notes": ["The parameters are for atoms at rest. Velocities are for the γ ray of 77.3 keV. The splitting has the sign of eQVzz, for the ground level's tabulated quadrupole moment Q of +547 mb (Stone, IAEA, INDC(NDS)-0833, 2021). A site's number counts its element's sites in the structure's order.", "At Au1 the isomer shift comes out as +4.75 mm/s.", "At Au2 the isomer shift comes out as +5.24 mm/s.", "By Löwdin's projections in the DFT code, Au1's d orbitals hold 9.71 electrons, and dxy + dx²−y² − (dxz + dyz)/2 − dz² is +0.02, with z along the axis of Vzz; Au2's d orbitals hold 9.69 electrons, and dxy + dx²−y² − (dxz + dyz)/2 − dz² is −0.01, with z along the axis of Vzz. These counts move charge from anions to cations, so they compare only between sites with like neighbours, and to about 0.03 electron. A positive imbalance makes Vzz more positive, but uneven p orbitals, which aren't counted, often outweigh it.", "The isomer shift is against a source in Pt, from the density at the nucleus by a straight line that is fitted to the measured shifts of 12 sites. It misses those by nearly a fifth of their range, so the shift isn't given as a value."]}, "run_times": {"this_property": ["r²SCAN single point with electric field gradients (20 atoms, 540 k-points): 57 s on 16 vCPUs (Intel Xeon).", "r²SCAN single point with electric field gradients on a coarser k-mesh as a check (20 atoms, 256 k-points): 60 s on 4 vCPUs (Intel Xeon).", "r²SCAN single point (20 atoms, 256 k-points): 37 s on 16 vCPUs (AMD EPYC).", "Together these used 29 vCPU-minutes."]}}